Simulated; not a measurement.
{"formula": "CaCeN2", "space_group": "R-3m", "property": "band gap under pressure", "method": {"name": "r²SCAN, from cells of slightly less and more volume with the shape and atoms relaxed, at 0 K", "program": "dft", "known_error": "In our tests of r²SCAN on nine mostly stiff crystals without moments, the gap's dE/d ln V was on average 1.0 eV from the measured one and its dE/dP 7 meV per GPa, though a soft crystal's error per GPa can be many times that."}, "notes": ["The remaining notes are on the crystal's structure and ground state.", "The gap in r²SCAN is typically 20 to 30% too narrow, by our tests."], "caution": "Some of these results are doubtful; see the notes after them.", "structure": {"cell": {"a": 3.567, "c": 17.087}, "sites": [["Ca", "3a", 0, 0, 0], ["Ce", "3b", 0, 0, 0.5], ["N", "6c", 0, 0, 0.2406]], "relaxed_in": "r²SCAN", "starting_structure": "a calculated one from the Alexandria database"}, "values": {"gap_slope_with_pressure_meV_per_GPa": 7.4, "gap_slope_with_log_volume_eV": -0.97, "least_direct_gap_slope_with_log_volume_eV": -0.53, "hydrostatic_bulk_modulus_GPa": 131}, "ground_state": {"method": "r²SCAN", "program": "dft", "energy_above_hull_meV_per_atom": 0, "band_gap_eV": 1.57, "magnetic_order": "none"}, "notes_on_the_results": {"notes": ["With 2% less and more volume (steps of 0.02 in ln V), and the shape and atoms relaxed, the pressure changes by +2.73 and −2.51 GPa, which is a bulk modulus of 131 GPa. Each 1% of volume changes a by 0.29% and c by 0.42%.", "The r²SCAN gap changes by +19 meV when squeezed and by −20 meV when stretched, so dE/d ln V is −0.97 eV and dE/dP is 7.4 meV per GPa.", "The least direct gap changes by +7 meV when squeezed and by −14 meV when stretched, so its dE/d ln V is −0.53 eV and its dE/dP is 4.0 meV per GPa. The two sides differ, so that slope is rough.", "A slope of under 1 eV in the volume is within the method's error, so even its sign is unsure.", "The remaining notes are on the crystal's structure and ground state.", "Learned potentials relaxed some other structures of this formula and put them higher, and DFT didn't calculate them, so one may still be lower."]}, "run_times": {"this_property": ["r²SCAN relaxation in a fixed cell, 5 runs (4 atoms, 784 k-points): from 6 s (1 step) to 20 s (3 steps) on 4 vCPUs (Intel Xeon), summing to 65 s.", "r²SCAN single point with band energies, 3 runs (4 atoms, 196 k-points): from 6 s (bands at 51 k-points) to 6 s (bands at 36 k-points) on 4 vCPUs (Intel Xeon), summing to 18 s.", "Together these used 5.5 vCPU-minutes."]}}